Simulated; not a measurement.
{"formula": "BaMg10Al2", "space_group": "Fmmm", "property": "electric field gradients and quadrupole couplings", "method": {"name": "r²SCAN", "program": "dft", "known_error": "In our tests on 74 crystals, 83 quadrupole couplings of various elements lay typically 10% from the measured ones, and within 25% four times in five, though small ones can be far off."}, "notes": ["The gradients are for atoms at rest. Vzz is the tensor's principal value of largest size. A coupling is the size of eQVzz/h, for the isotope's tabulated quadrupole moment Q (Stone, IAEA, INDC(NDS)-0833, 2021). A site's number counts its element's sites in the structure's order."], "caution": "Some of these results are doubtful; see the notes after them.", "values": {"sites": {"Ba": {"Vzz_1e21_V_per_m2": -1.75, "asymmetry": 0.63, "isotope": "137Ba", "quadrupole_coupling_size_MHz": 10.0, "highest_NQR_line_MHz": 5.32}, "Mg1": {"Vzz_1e21_V_per_m2": -0.32, "asymmetry": 0.97, "isotope": "25Mg", "quadrupole_coupling_size_MHz": 1.53, "highest_NQR_line_MHz": 0.407}, "Mg2": {"Vzz_1e21_V_per_m2": 0.62, "asymmetry": 0.84, "isotope": "25Mg", "quadrupole_coupling_size_MHz": 2.97, "highest_NQR_line_MHz": 0.807}, "Mg3": {"Vzz_1e21_V_per_m2": 0.38, "asymmetry": 0.34, "isotope": "25Mg", "quadrupole_coupling_size_MHz": 1.85, "highest_NQR_line_MHz": 0.542}, "Al": {"Vzz_1e21_V_per_m2": -0.96, "asymmetry": 0.42, "Vzz_axis": "at 39° to its shortest bond (to Mg)", "isotope": "27Al", "quadrupole_coupling_size_MHz": 3.41, "highest_NQR_line_MHz": 0.99}}}, "structure": {"cell": {"a": 5.849, "b": 14.572, "c": 14.575}, "sites": [["Ba", "4a", 0, 0, 0], ["Mg", "8d", 0.25, 0, 0.25], ["Mg", "16m", 0, 0.1141, 0.3928], ["Mg", "16m", 0, 0.1809, 0.1736], ["Al", "8e", 0.25, 0.25, 0]], "relaxed_in": "r²SCAN", "starting_structure": "a calculated one from the Alexandria database"}, "ground_state": {"method": "r²SCAN", "program": "dft", "energy_above_hull_meV_per_atom": 13, "magnetic_order": "none"}, "notes_on_the_results": {"notes": ["At Al, a coarser mesh of k-points changes the gradient by 7%.", "By Löwdin's projections, Al's p orbital along the axis of Vzz holds 1.16 electrons, and the two across it 1.04 each on average. These counts move charge from anions to cations, so they compare only between sites with like neighbours, and to about 0.03 electron. In our tests an imbalance of under 0.2 electron followed the gradient poorly.", "At Ba, Mg1, Mg2 and Mg3, a coarser mesh of k-points may change the gradient by up to a quarter, or by 0.04 × 10²¹ V/m² where it is small.", "Where the asymmetry is near 1, Vzz's sign and axis say little."]}, "run_times": {"this_property": ["r²SCAN single point with electric field gradients, 2 runs (13 atoms): 12 s (320 k-points) and 17 s (768 k-points) on 16 vCPUs (AMD EPYC).", "r²SCAN single point (13 atoms, 320 k-points): 8 s on 16 vCPUs (AMD EPYC).", "Together these used 9.9 vCPU-minutes."]}}